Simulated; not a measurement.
{"formula": "Ba6Ga2O", "space_group": "P2_1/c", "property": "surface energy and work function", "of": {"face": "(0 0 1)", "termination": "half a plane of O, with 2 Ba at 0.59 Å beneath it as cut"}, "method": {"name": "r²SCAN on a slab", "program": "dft", "known_error": "In our r²SCAN tests on four faces of Fe and Ni, work functions were 0.25 to 1.0 eV too low, and Fe's mean surface energy matched measurement; other magnets' are untested."}, "notes": ["The slab was started in the crystal's magnetic order, and no other was tried at the face.", "The surface stress is rough: in our test on one face of a metal, it went from 0.8 to 1.9 N/m with the mesh and the thickness.", "The cut leaves half of one plane on each side, and a face that ends in a whole plane can have very different values.", "The cut breaks 4.8 Ba–O (2.75 to 2.78 Å) and 3.2 Ba–Ga (3.92 Å) bonds per nm², besides 3.2 Ba–Ga (4.00 Å) contacts, for the two new faces together.", "The slab is bare and stoichiometric. A learned potential (PET-OMat) chose its cut and starting positions, from which r²SCAN relaxed it. A reconstruction may have been missed, and no other thickness was tried.", "The remaining notes are on the crystal's structure and ground state.", "r²SCAN can give a metal moments that are too large, or that the real one lacks, and can choose the wrong order."], "caution": "The crystal's structure or ground state is in some doubt; see the notes after the results.", "values": {"surface_energy_J_per_m2": 0.43, "work_function_eV": 2.19, "tensile_surface_stress_averaged_over_directions_N_per_m": -0.2, "outer_atoms_move_out_from_slab_middle_A": {"O": -0.58}}, "structure": {"cell": {"a": 7.72, "b": 8.075, "c": 13.543, "beta": 124.61}, "sites": [["Ba", "4e", 0.1327, 0.0209, 0.2356], ["Ba", "4e", 0.2392, 0.7153, 0.0518], ["Ba", "4e", 0.3389, 0.1908, 0.054], ["Ga", "4e", 0.2729, 0.0652, 0.7483], ["O", "2a", 0, 0, 0]], "relaxed_in": "r²SCAN", "starting_structure": "a calculated one from the Alexandria database", "slab": {"atoms": 36, "thickness_A": 11.1, "surface_cell": {"a": 8.07, "b": 15.44, "gamma": 90.0}}}, "ground_state": {"method": "r²SCAN", "program": "dft", "energy_above_hull_meV_per_atom": 17, "magnetic_order": "ferromagnetic", "kind_of_order_is_decided_in_this_method": false}, "notes_on_the_results": {"notes": ["The remaining notes are on the crystal's structure and ground state.", "The magnetic order is undecided, since a rougher run with opposed spins, which are slight within the atomic spheres, ended near or below parallel spins and wasn't followed up."]}, "run_times": {"this_property": ["The learned potential PET-OMat, first guess at the structure, which DFT may not use (18 atoms): 10 s on 4 vCPUs (AMD EPYC).", "The learned potential PET-OMat, screening and relaxations of candidate slabs, 3 runs (at most 96 atoms): from 62 s (1 face) to 3.9 min (13 faces) on 16 vCPUs, summing to 6.3 min.", "r²SCAN relaxation in a fixed cell, 3 runs (36 atoms, spin-polarised, cell with vacuum, 6 steps): from 4.8 min (15 k-points) to 5.8 min (20 k-points) on 16 vCPUs (AMD EPYC), summing to 16 min.", "r²SCAN single point, 6 runs (spin-polarised): from 2.8 min (18 atoms, 315 k-points) to 6.4 min (36 atoms, 28 k-points, cell with vacuum) on 16 vCPUs (AMD EPYC), summing to 27 min.", "Together these used 13 vCPU-hours.", "These runs were for 3 cuts of its faces together."]}}